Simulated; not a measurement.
{"formula": "Ca4Sb2S", "space_group": "I4/mmm", "property": "Mössbauer parameters", "of": {"nucleus": "121Sb"}, "method": {"name": "r²SCAN+rVV10", "program": "dft", "known_error": "In our tests its isomer shifts missed 16 measured ones by 0.5 mm/s on average, and its quadrupole couplings missed 83 measured ones of various elements, three of them Sb's, by 10% in the median."}, "notes": ["The parameters are for atoms at rest. Velocities are for the γ ray of 37.13 keV. The coupling is eQVzz, for the ground level's tabulated quadrupole moment Q of −543 mb (Stone, IAEA, INDC(NDS)-0833, 2021).", "The isomer shift is against InSb, from the density at the nucleus by a straight line that is fitted to the measured shifts of 16 sites. In our tests that line put InSb itself at +0.47 mm/s, and not at zero. How well it ranks similar crystals hasn't been tested.", "Spin–orbit coupling is left out, which can move the gradients at and beside Sb. In our tests it moved some heavy elements' by next to nothing, and Bi's in Bi₂Se₃ by over half.", "The remaining notes are on the crystal's structure and ground state.", "Without spin–orbit coupling, a narrow gap in r²SCAN+rVV10 of a compound of Sb, Te, Hg or Tl can be too wide as well as too narrow.", "With spin–orbit coupling a gap in r²SCAN+rVV10 is usually too narrow, so it needn't be nearer the real one than the gap without."], "structure": {"cell": {"a": 5.121, "c": 16.317}, "sites": [["Ca", "4c", 0, 0.5, 0], ["Ca", "4e", 0, 0, 0.1755], ["Sb", "4e", 0, 0, 0.3651], ["S", "2a", 0, 0, 0]], "relaxed_in": "r²SCAN+rVV10", "starting_structure": "a calculated one from the Alexandria database"}, "values": {"sites": {"Sb": {"isomer_shift_mm_per_s": 1.42, "quadrupole_coupling_mm_per_s": 5.08, "Vzz_1e21_V_per_m2": -11.6, "asymmetry": 0, "Vzz_axis": "along c (towards a neighbouring Ca)"}}}, "ground_state": {"method": "r²SCAN+rVV10", "program": "dft", "energy_above_hull_meV_per_atom": 96, "magnetic_order": "none"}, "notes_on_the_results": {"notes": ["By Löwdin's projections, Sb's valence shell holds 1.62 s and 4.32 p electrons, of which the p orbital along the axis of Vzz holds 1.47 electrons, and the two across it 1.43 each on average. These counts move charge from anions to cations, so they compare only between sites with like neighbours, and to about 0.03 electron. In our tests an imbalance of under 0.2 electron followed the gradient poorly. In a few test crystals an s electron was worth about −19 mm/s of shift, and a p electron +1.", "The remaining notes are on the crystal's structure and ground state.", "Another structure of this formula, one from the Materials Project in space group I-42d, lies 28 meV per atom below the crystal."]}, "run_times": {"this_property": ["r²SCAN+rVV10 single point with electric field gradients (7 atoms, 200 k-points): 14 s on 4 vCPUs (AMD EPYC).", "r²SCAN+rVV10 single point (7 atoms, 200 k-points): 15 s on 4 vCPUs (AMD EPYC).", "Together these used 1.9 vCPU-minutes."]}}